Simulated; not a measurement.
{"formula": "AgCuScF6", "space_group": "C2/c", "property": "a calculation that gave no result", "of": {"calculation": "magnetocrystalline anisotropy", "settings": {"functional": "r2SCAN", "self-consistent": false}}, "method": {"name": "magnetocrystalline anisotropy, for the crystal as relaxed in r²SCAN+U (U = 3 eV on Cu)", "program": "dft"}, "notes": ["The remaining notes are on the crystal's structure and ground state.", "In our tests on five chlorides and bromides, the gap in r²SCAN with a U was up to 1.5 eV too narrow. We have tested no fluoride, whose gap may be several eV too narrow.", "r²SCAN+U can choose the wrong magnetic order, or give one to a crystal that really has none.", "Where Cu is beyond divalent, the gap and the moments can be false: r²SCAN with a U gave both to LaCuO₃, whose films are paramagnetic metals (Wang et al., arXiv:2504.07369, 2025).", "With a U, an order of the d orbitals can distort a crystal far more than it really does."], "caution": "The crystal's structure or ground state is in some doubt; see the notes after the results.", "structure": {"cell": {"a": 5.584, "b": 9.162, "c": 10.094, "beta": 91.2}, "sites": [["Ag", "4a", 0, 0, 0], ["Cu", "4e", 0, 0.3329, 0.25], ["Sc", "4e", 0, 0.6706, 0.25], ["F", "8f", 0.128, 0.4924, 0.3548], ["F", "8f", 0.1615, 0.1872, 0.868], ["F", "8f", 0.1825, 0.1864, 0.3473]], "relaxed_in": "r²SCAN+U (U = 3 eV on Cu)", "starting_structure": "a calculated one from the Alexandria database"}, "ground_state": {"method": "r²SCAN+U", "program": "dft", "energy_above_hull_meV_per_atom": 56, "magnetic_order": "ferromagnetic", "kind_of_order_is_decided_in_this_method": false}, "notes_on_the_results": {"notes": ["The anisotropy is not settled, since second variation couldn't be solved, and self-consistent runs alone aren't made for an order of so low a symmetry. The finest k-mesh has 75 points, with a smearing of 0.05 eV.", "The remaining notes are on the crystal's structure and ground state.", "The crystal's relaxation began in space group P-31c with 18 atoms in the primitive cell, and didn't keep that symmetry.", "The magnetic order is undecided, since the lowest states are too close to rank with confidence."]}, "run_times": {"this_calculation": ["r²SCAN single point with force-theorem magnetic anisotropy, stopped by an error (18 atoms, 45 k-points, spin-polarised): 35 s on 16 vCPUs (AMD EPYC).", "r²SCAN single point (18 atoms, 45 k-points, spin-polarised): 59 s on 4 vCPUs (AMD EPYC).", "r²SCAN single point (18 atoms, 75 k-points, spin-polarised): 28 s on 16 vCPUs (AMD EPYC).", "pymatgen, Ewald sums of magnetic dipoles: 1 s on 4 vCPUs (AMD EPYC).", "Together these used 21 vCPU-minutes."]}}